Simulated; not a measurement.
{"formula": "TmHI2", "space_group": "R3m", "property": "electric field gradients and quadrupole couplings", "method": {"name": "r²SCAN+rVV10", "program": "our DFT code", "known_error": "In our tests on 74 crystals, 83 quadrupole couplings of various elements lay typically 10% from the measured ones, and within 25% four times in five, though small ones can be far off."}, "notes": ["The gradients are for atoms at rest. Vzz is the tensor's principal value of largest size. A coupling is the size of eQVzz/h, for the isotope's tabulated quadrupole moment Q (Stone, IAEA, INDC(NDS)-0833, 2021). A site's number counts its element's sites in the structure's order.", "Spin–orbit coupling is left out, which can move the gradients at and beside I. In our tests it moved some heavy elements' by next to nothing, and Bi's in Bi₂Se₃ by over half.", "Our tests had no ²H.", "Any hyperfine field from the 4f moments of Tm is left out.", "The remaining notes are on the crystal's structure and ground state.", "Tm is calculated as trivalent, with its 4f electrons held in the core, so their moment and levels are left out. Its PAW file is pslibrary's, regenerated with an added f projector that was set by agreement with VASP.", "Tm's empty 4f level may really lie below the conduction band, and narrow the gap.", "The gap in r²SCAN+rVV10 is usually too narrow, unless a real 4f level lies inside it.", "With spin–orbit coupling a gap in r²SCAN+rVV10 is usually too narrow, so it needn't be nearer the real one than the gap without.", "The ground state's values with spin–orbit coupling are our DFT code's without it, plus the changes that VASP finds in r²SCAN, since our DFT code can't add it with our PAW files that hold 4f electrons in the core."], "caution": "The crystal's structure or ground state is in some doubt; see the notes after the results.", "structure": {"cell": {"a": 3.92, "c": 23.048}, "sites": [["Tm", "3a", 0, 0, 0], ["H", "3a", 0, 0, 0.3333], ["I", "3a", 0, 0, 0.5763], ["I", "3a", 0, 0, 0.757]], "relaxed_in": "r²SCAN+rVV10", "starting_structure": "a calculated one from the Alexandria database"}, "values": {"sites": {"Tm": {"Vzz_1e21_V_per_m2": null}, "H": {"Vzz_1e21_V_per_m2": -0.38, "asymmetry": 0.0, "isotope": "2H", "quadrupole_coupling_size_MHz": 0.026, "highest_NQR_line_MHz": 0.02}, "I1": {"Vzz_1e21_V_per_m2": 10.3, "asymmetry": 0.0, "Vzz_axis": "along c", "isotope": "127I", "quadrupole_coupling_size_MHz": 171, "highest_NQR_line_MHz": 51.3}, "I2": {"Vzz_1e21_V_per_m2": 10.2, "asymmetry": 0.0, "Vzz_axis": "along c", "isotope": "127I", "quadrupole_coupling_size_MHz": 169, "highest_NQR_line_MHz": 50.8}}}, "ground_state": {"method": "r²SCAN+rVV10", "program": "our DFT code", "energy_above_hull_meV_per_atom": 0, "magnetic_order_without_4f_moments": "none"}, "notes_on_the_results": {"notes": ["In 10²¹ V/m², Vzz comes out as +5.73 (asymmetry 0.00) at Tm. That isn't given as a value, since the 4f electrons are frozen as a round shell, which leaves out their own gradient.", "By Löwdin's projections, I1's p orbital along the axis of Vzz holds 1.71 electrons, and the two across it 1.75 each on average; I2's p orbital along the axis of Vzz holds 1.71 electrons, and the two across it 1.75 each on average. These counts move charge from anions to cations, so they compare only between sites with like neighbours, and to about 0.03 electron. In our tests an imbalance of under 0.2 electron followed the gradient poorly.", "The remaining notes are on the crystal's structure and ground state.", "The ground state's band edges weren't searched for again with spin–orbit coupling, so its gap with that may be too wide."]}, "run_times": {"this_property": ["Our DFT code, r²SCAN+rVV10 single point with electric field gradients (4 atoms, 400 k-points): 16 s on 4 vCPUs (Intel Xeon).", "Our DFT code, r²SCAN+rVV10 single point (4 atoms, 400 k-points): 19 s on 4 vCPUs (Intel Xeon).", "Together these used 2.3 vCPU-minutes."]}}